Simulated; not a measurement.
{"formula": "BiB2O4F", "space_group": "P3_2", "property": "piezoelectric response", "method": {"name": "r²SCAN, from the Berry phases and stresses of strained cells, the Born charges and the vibrations at Γ, at 0 K", "program": "dft", "known_error": "In our tests of r²SCAN on three crystals like wurtzite, d₃₃ was 2 to 20% from the measured one, and a soft crystal's coefficients, or those whose electrons' and atoms' parts largely cancel, can be much further off."}, "notes": ["The coefficients are the independent ones of one domain, in Voigt's notation, with x along a and y in the plane of a and b. e is for a held strain, and d for a free crystal.", "The values leave out spin–orbit coupling.", "The remaining notes are on the crystal's structure and ground state.", "With spin–orbit coupling a gap in r²SCAN is usually too narrow, so it needn't be nearer the real one than the gap without."], "structure": {"cell": {"a": 6.722, "c": 6.47}, "sites": [["Bi", "3a", 0.0393, 0.4331, 0], ["B", "3a", 0.017, 0.3965, 0.4506], ["B", "3a", 0.0237, 0.9035, 0.0018], ["O", "3a", 0.0375, 0.0946, 0.886], ["O", "3a", 0.149, 0.5914, 0.3149], ["O", "3a", 0.1529, 0.3528, 0.6007], ["O", "3a", 0.3108, 0.1089, 0.6404], ["F", "3a", 0.5763, 0.1445, 0.9025]], "relaxed_in": "r²SCAN", "starting_structure": "a measured one from the Crystallography Open Database"}, "values": {"largest_longitudinal_e_C_per_m2": 1.33, "largest_longitudinal_d_pC_per_N": 5.8, "largest_shear_d_pC_per_N": 8.5, "size_of_hydrostatic_d_pC_per_N": 7.0, "largest_longitudinal_g_mV_m_per_N": 48.7, "largest_thickness_coupling_k2_percent": 6.9, "largest_shear_thickness_coupling_k2_percent": 2.8, "largest_clamped_film_e31f_C_per_m2": 0.29, "largest_harvesting_figure_GPa": 0.6, "e_C_per_m2": {"e11": -0.04, "e14": -0.15, "e15": 0.45, "e22": -0.1, "e31": 0.51, "e33": 1.33}, "d_pC_per_N": {"d11": 0.0, "d14": -3.0, "d15": 8.2, "d22": -1.1, "d31": 0.7, "d33": 5.7}, "elastic_constants_GPa": {"C11": 169, "C12": 32.8, "C13": 65.6, "C33": 218, "C44": 56.1, "C14": -4.4, "C15": -7.0}}, "ground_state": {"method": "r²SCAN", "program": "dft", "energy_above_hull_meV_per_atom": 0, "magnetic_order": "none"}, "notes_on_the_results": {"notes": ["The longitudinal e is largest in size along c, at +1.33 C/m². Of that, −0.59 comes from the electrons with the atoms held, and +1.92 from the atoms' shifts, to which the vibration at 177 cm⁻¹ (44% O, 26% Bi and 21% F, by kinetic energy) gives +1.44.", "A plate's most nearly longitudinal thickness vibration has a coupling k² of up to 6.9%, with the plate's normal along c. Along it, the static permittivity with the cell held is 12.3, and the stiffness against stretching is 218 GPa. A shear thickness vibration's k² is up to 2.8%, with the normal along (x, y, z) = (0.45, 0.89, 0.00). Its motion is along (x, y, z) = (0.17, −0.16, 0.97), with an e of 0.46 C/m² in size and a stiffness at zero field of 54.9 GPa. The static permittivity along that normal is 14.9.", "In a film that its substrate holds in the plane, the transverse coefficient e₃₁,f, which is the charge on its faces for a stretch in the plane, is up to 0.29 C/m² in size, with the film's normal along (x, y, z) = (0.90, 0.39, 0.22). With that normal, e₃₁,f is −0.29 C/m² for a stretch along (x, y, z) = (−0.43, 0.61, 0.66), against +0.02 for one across that. Of the −0.29, −0.06 comes from the electrons with the atoms held, and −0.23 from the atoms' shifts, to which the vibration at 159 cm⁻¹ (48% O, 30% Bi and 13% F, by kinetic energy) gives −0.42. The harvesting figure e₃₁,f²/ε is up to 0.6 GPa, with the normal along (x, y, z) = (0.89, 0.38, 0.23), where the film's relative permittivity is 15.2.", "In size, the largest longitudinal d is 5.8 pC/N, along (x, y, z) = (0.00, −0.45, 0.89). The largest voltage coefficient g of a plate with electrodes on its faces, which is d over the free crystal's permittivity, both along its normal, is 48.7 mV m/N, along c. The largest shear coefficient of any cut is 8.5 pC/N in size, with the field along (x, y, z) = (−1.00, 0.00, 0.04), and the shear in a plane that contains the field. The hydrostatic coefficient, which is the polarisation that an equal pressure on all sides gives, is 7.0 pC/N in size. For a field along the polar axis, in whichever sense gives the larger result, the least of the three principal strain coefficients is 0.7 pC/N. That is no further from zero than its error of 0.8 pC/N, so its sign isn't settled.", "The remaining notes are on the crystal's structure and ground state.", "Without spin–orbit coupling, a wide gap in r²SCAN of an oxide of Bi is typically within about 10% of the measured edge of absorption."]}, "run_times": {"this_property": ["r²SCAN DFPT Γ-point phonons, permittivity and Born charges with their ground state (24 atoms, 4×4×4 k-mesh, 4×4×4 k-mesh for the density and further k-points of its own for the field's response): 48 s on 16 vCPUs (AMD EPYC).", "r²SCAN single point with Berry-phase polarisation (24 atoms, 4×4×4 k-mesh): 23 s on 4 vCPUs (AMD EPYC).", "r²SCAN single point with Berry-phase polarisation, 4 runs (24 atoms, 4×4×4 k-mesh): 20 to 27 s each on 16 vCPUs (AMD EPYC), summing to 93 s.", "Together these used 39 vCPU-minutes."]}}